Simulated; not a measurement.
{"title": "A matched pair for the selective deposition of Mo: Mo(CO)₆, with SiMe₂(nBu)(NMe₂) as the inhibitor, on TiN(100) and on Al₂O₃", "precursor": "Mo(CO)₆ [hexacarbonylmolybdenum]", "inhibitor": "SiMe₂(nBu)(NMe₂) [butyl(dimethylamino)dimethylsilane]", "co-reactant": "H₂ [hydrogen]", "series": ["Selective deposition: Mo(CO)₆ [hexacarbonylmolybdenum], after each inhibitor, on two surfaces. The first is bare TiN(100), and the second is amorphous Al₂O₃ with 7.2 OH per nm²"], "method": "Plane-wave PAW DFT, on periodic slabs. Learned potentials quenched any glass and proposed the poses and paths, and r²SCAN+rVV10 refined the lowest, so it gives the structures, bond lengths and charges. The other functionals' energies are single points on those structures, with hybrids only where the slab has a gap. A lower pose or path may exist, and only a few sorts of first reaction were searched. On a layer those were up to three sorts at what is left of the surface, and one attack on the inhibitor.", "known_errors": "Such calculations failed our test of whether they predict a measured selectivity. A kinetic rule, which we fixed beforehand, turned their energies into a call of growth on one surface, on the other, or with no selectivity. It was right for 22 of 50 published cases (44%), where always saying “no selectivity” is right for 25. Of the 25 selective cases it got 6 and had 3 backwards, and it called 9 of the other 25 selective. Where all the functionals agreed it was right for 19 of 38. On 24 further cases it got 11, as does that same guess. This tests the slabs, the energies and that rule together, and says nothing of any one energy's accuracy. The simpler comparisons of rates that are given here weren't tested themselves, and neither they nor the methods' agreement should be read as a forecast of whether or where a film grows. Each surface is one small, ideal patch, which is taken to stay as it is. A rate is that of the most reactive site that was found, however scarce, so a face with few such sites can seem as reactive as one with many. Steps, grain boundaries, dirt, later reactions, the precursor's decomposition in the gas and the growth of nuclei are left out, so a ratio of first steps' rates isn't a film's selectivity. This method's transition states missed our check against measurements: r²SCAN+rVV10 put 18 of 19, mostly of small molecules on silicon and metals, lower against the gas than experiments do, and was off by 0.38 eV on average (76% of their mean size, or 3.7 decades in a rate at 250 °C), and rev-vdW-DF2 by 0.30 eV (59%). A second check judged r²SCAN+rVV10's mean errors by pass marks that we fixed beforehand. Its measurements are mostly of small molecules, and its desorptions mostly of weakly bound ones, near 200 K. The 55 free-energy barriers to desorption from metals were 22% off, mostly too high, which passes, but is no better than guessing one value for all (rev-vdW-DF2 was 30% off, mostly too low, and misses). Without Au and Ag r²SCAN+rVV10's error is 32%, which would miss. The 31 on bare oxides and graphite were 18% off, which passes (rev-vdW-DF2 was 29% off, and misses). The 20 prefactors of desorption were 1.5 decades off, mostly too high, which only just passes, but is no better than guessing one value for all. The 16 free-energy barriers to a first reaction on metals were 26% off, mostly too low, which misses (rev-vdW-DF2 was 26% off, mostly too low, and misses). The 14 free-energy barriers to a layer's decomposition on metals were 51% off, mostly too high, which misses, and is no better than guessing one value for all (rev-vdW-DF2 was 50% off, and misses). The worst was four times too high, in a perfect layer that left its fragments no free site, and 3 more layers gave no value. The 10 chances that a precursor reacts at a collision were 4.2 decades off, too high in 8, which misses, and is no better than guessing one value for all (rev-vdW-DF2 was 4.0 decades off, too high in 8, and misses). About half of those references are our estimates from the dose that saturates a face, whereas the calculation is for its best site. The 12 chances that H₂ or CH₄ reacts at a collision with a metal were 1.6 decades off, too high in 12, which passes (rev-vdW-DF2 was 1.0 decades off, too high in 10, and passes). The 43 full layers' densities were 27% off, which misses. On metals the outcome was right for 42 of 43 molecules that react on heating, and 18 of 27 that leave whole, which misses. Another 5 of its slowest cases hadn't ended. No rate was checked for a precursor of Mo, Ru or Hf, on a native oxide, or for any precursor on a layer. The Al₂O₃ slab isn't in its lowest form. The values here count from the slab as it was prepared, unless they say otherwise.", "definitions": "Energies are electronic ones, in eV, with no zero-point term. A binding energy, a top and a reaction energy count from the surface and the molecule apart, and are negative where they lie lower. A reaction's top is its highest saddle, or what stands in for one, and its products may lie higher still. Its barrier is that top above the whole molecule's bound state, as it's given. No barrier was searched between that state and the gas or a path's start, so the desorption barrier is taken as the binding's size. A reaction's values are those of the site where its path was followed, and its product may lie lower at another. A table of the fastest reaction's rates takes each method's own fastest at each temperature. But on a layer each reaction's way in from the gas was followed too, and gives the top where it's the harder step. A layer's loss counts from the intact layer, with any co-reactant apart. It's that of one of the better-held molecules, so a weaker one may go sooner, and the last ones later. A method that has no value for it is given r²SCAN+rVV10's in the fates. Those and the uptakes are a freshly dosed layer's, before any co-reactant. A star marks what is bound to the surface, and ·H a molecule or ligand that has taken up a hydrogen.", "rates": {"about": "Rates are by transition-state theory, from each named method's energies on r²SCAN+rVV10's structures, with a value for each temperature. The spread is the range of the methods' logarithms. rev-vdW-DF2 and optB88-vdW are close kin, so their agreement shows little. Gases are ideal, with their translation, rigid rotation, symmetry number and spin. Calculated vibrations are r²SCAN+rVV10's harmonic ones, of the whole molecule and of the surface's light atoms that it engages. A small imaginary one counts as real, and any under 50 cm⁻¹ is raised to that. Estimated vibrations come from a rule of ours, which turns a gas's rigid motions into soft vibrations and is fitted to calculated ones, so their prefactors are only typical ones. On 919 calculated states, most of them outside that fit, it misses the free energy's thermal part by 12% on average (about 13-fold in a rate at 280 °C), and by far more with bulky ligands, so it's shifted to match a like calculated state where there is one. For a bulky precursor that is bonded or reacting on an insulator's layer, that shift instead comes from fits of ours to how tightly its structure is held, made on about 4,000 calculated states. With each face left out in turn, they miss those states' thermal part by 5% on average (about threefold in a rate at 250 °C). They're less sure in the most crowded states, and at a top that is no saddle. Every site is taken to cover 0.2 nm², to match the calculated one, to ignore its neighbours and to trap each molecule that strikes it while it's empty. Desorption follows from that by detailed balance. “At once” marks a constant over kT/h, about 10¹³ s⁻¹, where this theory fails and no spread is given. A reaction's rate is how fast an unreacted site is converted for good, if that were its only reaction. A product can fall back until its by-product leaves, or until a further step uses it up, which is assumed to take a second. Only the time that a site spends unreacted is counted, so a rate can exceed that step's. A layer's group that leaves as a molecule counts as lost only once it's in the gas. An H atom that splits off an arriving molecule on a metal is assumed not to return. The rate includes the wait for a molecule, so it can't exceed the collisions, and methods that all reach that limit may still differ on the barrier. Tunnelling, other conformers and a weakly bound molecule's free gliding are left out, so the spread isn't the whole error. These are single steps on an ideal face, and not rates of growth.", "celsius": [150, 250, 350], "pressures_Pa": {"precursor": 10, "inhibitor": 100, "co-reactant": 100}}, "surfaces": {"TiN(100)": {"is": "bare TiN(100)", "work_function_eV": {"r²SCAN+rVV10": 2.79}}, "Al₂O₃": {"is": "amorphous Al₂O₃ with 7.2 OH per nm²", "note": "This is one patch of 1.1 nm² of one glass, whose sites differ from each other and from other patches'.", "slab's_band_edges_from_the_vacuum_eV": {"r²SCAN+rVV10": {"highest_filled": -6.72, "lowest_empty": -2.13}, "HSE06-D3(BJ)": {"highest_filled": -7.6, "lowest_empty": -1.92}}}}, "precursor_on_the_clean_surfaces": {"TiN(100)": {"cell": "1.16 nm², 104 atoms before the gas, 3×3 k-points and 540 eV", "whole_molecule": {"held_by": "2 bonds between its C and the face's Ti and 4 bonds between its O and the face's Ti", "shortest_distances_Å": {"its C to the face's Ti": 2.12, "its O to the face's Ti": 2.11}, "its_most_stretched_bond": "Mo–C, by 9%", "bader_charge_of_the_bound_molecule_e": -1.31, "binding_energy_eV": {"r²SCAN+rVV10": -1.66, "rev-vdW-DF2": -1.1, "optB88-vdW": -1.33, "spread": "0.56 eV (34%)"}, "vibrations": "calculated", "desorption": {"log10_prefactor_per_second_at_250_C": 19.5, "log10_rate_constant_per_second": {"r²SCAN+rVV10": [0.3, 4.0, 6.5], "rev-vdW-DF2": [7.0, 9.4, 11.0], "optB88-vdW": [4.2, 7.2, 9.1], "spread": [6.7, 5.4, 4.5]}}}, "fastest_reaction_by_r²SCAN+rVV10_at_250_C": {"equation": "Mo(CO)₆ → Mo(CO)₅* + CO* (one of its paths)", "doubts": ["Some of these results are doubtful; see the notes after them."], "sort": "scission of its Mo–CO bond", "lengths_at_its_top_Å": {"Mo–C, parting": 2.5}, "bader_charge_of_the_gas's_atoms_at_its_end_e": -1.59, "reaction_energy_eV": {"r²SCAN+rVV10": -2.49, "rev-vdW-DF2": -1.81, "optB88-vdW": -2.11, "spread": "0.68 eV (27%)"}, "vibrations": "calculated", "log10_prefactor_per_second_at_250_C": 13.7, "notes_on_the_results": {"doubts": ["Its saddle is DFT's version of a proposed path's top, and wasn't joined to the reactants and the product, so a higher one may lie on the way.", "Its reaction energy is that of a lower form of the product, to which no way was calculated."]}}, "other_reactions": [{"equation": "Mo(CO)₆ → MoC₆O₆*, with new covalent bonds", "no_result": "DFT followed it, but its top, its product or its rate was unsound, so its values are left out. As calculated it wasn't clearly faster than those that are given, though it might be."}, {"equation": "Mo(CO)₆ → Mo(CO)₅* + CO* (one of its paths)", "doubts": ["Some of these results are doubtful; see the notes after them."], "r²SCAN+rVV10": {"reaction_energy_eV": -2.49}, "notes_on_the_results": {"doubts": ["Its saddle is very loose, or another motion's.", "Its reaction energy is that of a lower form of the product, to which no way was calculated."]}}]}, "Al₂O₃": "It isn't given here."}, "inhibitor_on_the_clean_surfaces": {"TiN(100)": {"cell": "1.16 nm², 104 atoms before the gas, 3×3 k-points and 510 eV", "doubts": ["Some of these results are doubtful; see the notes after them."], "whole_molecule": {"held_by": "1 bond between its N and the face's Ti", "shortest_distances_Å": {"its N to the face's Ti": 2.55}, "its_most_stretched_bond": "Si–N, by 3%", "bader_charge_of_the_bound_molecule_e": -0.1, "binding_energy_eV": {"r²SCAN+rVV10": -1.53, "rev-vdW-DF2": -1.24, "optB88-vdW": -1.51, "spread": "0.29 eV (19%)"}, "vibrations": "calculated", "desorption": {"log10_prefactor_per_second_at_250_C": 20.5, "log10_rate_constant_per_second": {"r²SCAN+rVV10": [3.2, 6.5, 8.7], "rev-vdW-DF2": [6.7, 9.3, 11.1], "optB88-vdW": [3.5, 6.7, 8.9], "spread": [3.5, 2.8, 2.4]}}}, "fastest_reaction_by_r²SCAN+rVV10_at_250_C": {"equation": "SiMe₂(nBu)(NMe₂) → C₈H₂₀NSi* + H*, by C–H scission, on the face's metal atoms", "doubts": ["Some of these results are doubtful; see the notes after them."], "sort": "scission of one of its C–H bonds on the face's metal atoms", "lengths_at_its_top_Å": {"C–H, parting": 1.67}, "bader_charge_of_the_gas's_atoms_at_its_end_e": -1.13, "reaction_energy_eV": {"r²SCAN+rVV10": -1.37, "rev-vdW-DF2": -0.84, "optB88-vdW": -1.2, "spread": "0.53 eV (39%)"}, "vibrations": "calculated", "log10_prefactor_per_second_at_250_C": 12.3, "notes_on_the_results": {"doubts": ["On its path the molecule comes near its periodic image, so the values include that contact."]}}, "other_reactions": [{"equation": "SiMe₂(nBu)(NMe₂) → C₈H₂₀NSi* + H*, by C–H scission, with the H going to the face's N", "doubts": ["Some of these results are doubtful; see the notes after them."], "r²SCAN+rVV10": {"reaction_energy_eV": -0.71}, "notes_on_the_results": {"doubts": ["At 250 °C its product mostly falls back.", "On its path the molecule comes near its periodic image, so the values include that contact."]}}, {"equation": "SiMe₂(nBu)(NMe₂) → SiMe₂(nBu)* + NMe₂*", "doubts": ["Some of these results are doubtful; see the notes after them."], "r²SCAN+rVV10": {"reaction_energy_eV": -0.62}, "notes_on_the_results": {"doubts": ["At 250 °C its product mostly falls back.", "On its path the molecule comes near its periodic image, so the values include that contact.", "Its reaction energy is that of a lower form of the product, to which no way was calculated."]}}], "notes_on_the_results": {"doubts": ["The bound molecule comes within 2.4 Å of its periodic image, so its energy includes that contact."]}}, "Al₂O₃": {"whole_molecule": {"held_by": "1 bond between its N and the face's Al", "shortest_distances_Å": {"its N to the face's Al": 2.11}, "its_most_stretched_bond": "Si–N, by 6%", "bader_charge_of_the_bound_molecule_e": 0.03, "binding_energy_eV": {"r²SCAN+rVV10": -1.42, "rev-vdW-DF2": -1.25, "optB88-vdW": -1.59, "HSE06-D3(BJ)": -1.47, "ωB97M-V": -1.57, "spread": "0.34 eV (24%)"}, "vibrations": "calculated", "desorption": {"log10_prefactor_per_second_at_250_C": 21.0, "log10_rate_constant_per_second": {"r²SCAN+rVV10": [6.0, 8.9, 10.8], "rev-vdW-DF2": [8.0, 10.5, 12.1], "optB88-vdW": [3.9, 7.2, 9.4], "HSE06-D3(BJ)": [5.4, 8.4, 10.4], "ωB97M-V": [4.2, 7.4, 9.6], "spread": [4.1, 3.3, 2.7]}}}, "fastest_reaction_by_r²SCAN+rVV10_at_250_C": {"equation": "O–H* + SiMe₂(nBu)(NMe₂) → O–SiMe₂(nBu)* + HNMe₂", "doubts": ["Some of these results are doubtful; see the notes after them."], "sort": "exchange of its NMe₂ with the face's O–H", "lengths_at_its_top_Å": {"O–H, parting": 2.31, "H–N, forming": 1.03, "Si–O, forming": 1.84}, "reaction_energy_with_the_by_product_in_the_gas_eV": {"r²SCAN+rVV10": -1.19, "rev-vdW-DF2": -1.07, "optB88-vdW": -1.29, "HSE06-D3(BJ)": -1.29, "ωB97M-V": -1.24, "spread": "0.22 eV (18%)"}, "desorption_barrier_of_the_by_product_eV": {"r²SCAN+rVV10": 0.41, "rev-vdW-DF2": 0.37, "optB88-vdW": 0.49, "HSE06-D3(BJ)": 0.43, "ωB97M-V": 0.42, "spread": "0.12 eV (29%)"}, "vibrations": "calculated", "log10_prefactor_per_second_at_250_C": 12.2, "notes_on_the_results": {"doubts": ["Another proposed path, which might be lower, came to nothing in DFT."]}}, "other_reactions": [{"equation": "SiMe₂(nBu)(NMe₂) → SiMe₂(nBu)* + NMe₂*", "r²SCAN+rVV10": {"reaction_energy_eV": 0.01}, "notes_on_the_results": {"doubts": ["At 250 °C its product mostly falls back."]}}]}}, "inhibitor_layers": {"TiN(100)": {"form": "a layer of SiC₈H₂₀N from SiMe₂(nBu)(NMe₂), held by C–Ti and N–Ti bonds (SiMe₂(nBu)(NMe₂) → SiC₈H₂₀N* + ½ H₂)", "molecules_in_the_cell": 3, "molecules_per_nm2": 1.7, "height_Å": 6.1, "bonds_to_the_face": {"C–Ti": {"for_each_molecule": 1.0, "mean_Å": 2.22}, "N–Ti": {"for_each_molecule": 1.0, "mean_Å": 2.45}}, "share_of_the_face_hidden_from_above": 0.88, "widest_opening_from_above_Å": 2.2, "widest_opening_with_one_missing_Å": 6.0, "energy_of_adding_the_first_eV": {"r²SCAN+rVV10": -1.32, "rev-vdW-DF2": -0.94, "optB88-vdW": -1.22, "spread": "0.38 eV (29%)"}, "notes_on_the_results": {"doubts": ["By r²SCAN+rVV10 this form wouldn't be taken up in 100 s at 100 Pa and then stay for a second, between 100 and 300 °C, so the layer may not form."]}}, "Al₂O₃": {"form": "a layer of SiC₆H₁₅ from SiMe₂(nBu)(NMe₂), held by Si–O bonds, in place of some of the face's H (SiMe₂(nBu)(NMe₂) + H* → SiC₆H₁₅* + C₂H₇N)", "molecules_in_the_cell": 3, "molecules_per_nm2": 2.7, "height_Å": 5.5, "bonds_to_the_face": {"Si–O": {"for_each_molecule": 1.0, "mean_Å": 1.64}}, "share_of_the_face_hidden_from_above": 0.95, "widest_opening_from_above_Å": 0.9, "widest_opening_with_one_missing_Å": 3.7, "face's_protons_left_in_the_cell": {"O–H": 5}, "energy_of_adding_the_first_eV": {"r²SCAN+rVV10": -1.36, "rev-vdW-DF2": -1.24, "optB88-vdW": -1.48, "HSE06-D3(BJ)": -1.48, "ωB97M-V": -1.41, "spread": "0.24 eV (18%)"}, "loss_by_heat": {"equation": "C₆H₁₅OSi* + H* → C₆H₁₆OSi", "doubts": ["Some of these results are doubtful; see the notes after them."], "note": "In r²SCAN+rVV10 its top is crossed far faster than this, and the rate is set by the escape of what leaves.", "reaction_energy_with_the_by_product_adsorbed_eV": {"r²SCAN+rVV10": 0.3, "rev-vdW-DF2": 0.22, "optB88-vdW": 0.2, "HSE06-D3(BJ)": 0.33, "ωB97M-V": 0.29, "spread": "0.13 eV (43%)"}, "reaction_energy_with_the_by_product_in_the_gas_eV": {"r²SCAN+rVV10": 1.52, "rev-vdW-DF2": 1.29, "optB88-vdW": 1.64, "HSE06-D3(BJ)": 1.66, "ωB97M-V": 1.66, "spread": "0.37 eV (24%)"}, "vibrations": "calculated", "log10_rate_per_molecule_per_second": {"r²SCAN+rVV10": [2.7, 6.0, 8.1], "rev-vdW-DF2": [5.5, 8.2, 10.0], "optB88-vdW": [1.3, 4.8, 7.2], "HSE06-D3(BJ)": [1.2, 4.7, 7.1], "ωB97M-V": [1.1, 4.6, 7.0], "spread": [4.4, 3.6, 3.0]}, "notes_on_the_results": {"doubts": ["The layer is crowded, in that its weakest molecule gains 0.4 eV less than a lone one in r²SCAN+rVV10. Any one molecule's loss can relieve that, so a fast loss may only thin the layer."]}}, "loss_by_H₂": {"equation": "C₆H₁₅OSi* + H₂ → C₆H₁₆OSi + H*", "doubts": ["Some of these results are doubtful; see the notes after them."], "reaction_energy_with_the_by_product_in_the_gas_eV": {"r²SCAN+rVV10": 2.24, "rev-vdW-DF2": 2.08, "optB88-vdW": 2.49, "HSE06-D3(BJ)": 2.22, "ωB97M-V": 2.32, "spread": "0.41 eV (18%)"}, "vibrations": "calculated", "log10_rate_per_molecule_per_second": {"r²SCAN+rVV10": [-18.7, -14.4, -11.5], "rev-vdW-DF2": [-18.5, -14.3, -11.5], "optB88-vdW": [-20.3, -15.1, -12.0], "HSE06-D3(BJ)": [-18.2, -14.1, -11.3], "ωB97M-V": [-19.4, -15.1, -12.1], "spread": [2.1, 1.0, 0.8]}, "notes_on_the_results": {"doubts": ["The layer is crowded, in that its weakest molecule gains 0.4 eV less than a lone one in r²SCAN+rVV10. Any one molecule's loss can relieve that, so a fast loss may only thin the layer."]}}}}, "precursor_on_a_full_layer": {"TiN(100)": "It wasn't calculated, since this layer isn't shown to stay at any of these temperatures, by any of the methods.", "Al₂O₃": {"note": "These take the layer as given, though r²SCAN+rVV10 doesn't show it to stay at 150 or 250 or 350 °C.", "not_searched": ["No attack on the inhibitor was searched, since none of the usual sorts suits it and this precursor."], "whole_molecule": {"held_by": "no bond or hydrogen bond, going by distances", "shortest_distances_Å": {"its O to an inhibitor's H": 2.51}, "height_of_its_Mo_above_the_undisturbed_layer's_highest_heavy_atom_Å": 0.9, "bader_charge_of_the_bound_molecule_e": -0.03, "binding_energy_eV": {"r²SCAN+rVV10": -0.48, "rev-vdW-DF2": -0.39, "optB88-vdW": -0.65, "HSE06-D3(BJ)": -0.5, "spread": "0.26 eV (54%)"}, "vibrations": "estimated", "desorption": {"log10_prefactor_per_second_at_250_C": 16.4, "log10_rate_constant_per_second": {"r²SCAN+rVV10": [12.0, 12.9, "at once"], "rev-vdW-DF2": ["at once", "at once", "at once"], "optB88-vdW": [10.0, 11.3, 12.1], "HSE06-D3(BJ)": [11.8, 12.7, "at once"]}}}}}, "precursor_on_a_layer_with_one_molecule_missing": {"TiN(100)": "It wasn't calculated, since this layer isn't shown to stay at any of these temperatures, by any of the methods.", "Al₂O₃": {"note": "These take the layer as given, though r²SCAN+rVV10 doesn't show it to stay at 150 or 250 or 350 °C.", "not_searched": ["No attack on the inhibitor was searched, since none of the usual sorts suits it and this precursor."], "whole_molecule": {"held_by": "no bond or hydrogen bond, going by distances", "shortest_distances_Å": {"its O to the face's H": 2.33}, "height_of_its_Mo_above_the_undisturbed_layer's_highest_heavy_atom_Å": 1.9, "bader_charge_of_the_bound_molecule_e": -0.03, "binding_energy_eV": {"r²SCAN+rVV10": -0.58, "rev-vdW-DF2": -0.49, "optB88-vdW": -0.76, "HSE06-D3(BJ)": -0.63, "ωB97M-V": -0.63, "spread": "0.27 eV (47%)"}, "vibrations": "estimated", "desorption": {"log10_prefactor_per_second_at_250_C": 16.4, "log10_rate_constant_per_second": {"r²SCAN+rVV10": [10.8, 11.9, 12.6], "rev-vdW-DF2": [11.9, 12.8, "at once"], "optB88-vdW": [8.8, 10.2, 11.2], "HSE06-D3(BJ)": [10.3, 11.5, 12.3], "ωB97M-V": [10.2, 11.4, 12.2], "spread": [3.1, 2.6, null]}}}, "fastest_reaction_by_r²SCAN+rVV10_at_250_C": {"equation": "Mo(CO)₆ → Mo(CO)₅* + CO", "doubts": ["Some of these results are doubtful; see the notes after them."], "sort": "loss of its CO to the gas", "lengths_at_its_top_Å": {"Mo–C, parting": 2.6, "Mo–O, forming": 2.53}, "reaction_energy_with_the_by_product_in_the_gas_eV": {"r²SCAN+rVV10": 0.38, "rev-vdW-DF2": 0.7, "optB88-vdW": 0.33, "HSE06-D3(BJ)": 0.37, "ωB97M-V": 0.17, "spread": "0.53 eV (139%)"}, "desorption_barrier_of_the_by_product_eV": {"r²SCAN+rVV10": 0.16, "rev-vdW-DF2": 0.15, "optB88-vdW": 0.21, "HSE06-D3(BJ)": 0.17, "ωB97M-V": 0.17, "spread": "0.06 eV (38%)"}, "vibrations": "estimated", "log10_prefactor_per_second_at_250_C": 10.9, "notes_on_the_results": {"doubts": ["The search met a form of the layer that lies 0.16 eV below the one that it was given, and its energies count from that.", "Other bonds changed too, or an inhibitor was pushed up, and the energies include that."]}}, "notes_on_the_results": {"doubts": ["The search met a form of the layer that lies 0.16 eV below the one that it was given, and its energies count from that.", "The search took the layer to a still lower form. Relaxed alone in r²SCAN+rVV10, it lies 0.08 eV lower for the bound precursor, and that energy counts from it. No barrier to the layer's change was calculated."]}}}, "comparison": {"about": "These are calculated steps on ideal slabs, and no forecast of whether or where a film grows, even where the methods agree. A rule that we built on such steps called 22 of 50 published cases of selective deposition rightly (44%), where always saying “no selectivity” gets 25. What follows comes from the same states as the rates above. The precursor's uptake is how often an empty site gains it for at least a second. Where the bound molecule stays that long, every collision is assumed to count, less any that a calculated saddle before that state turns back. Otherwise it's the collisions times the chance of its likeliest reaction that leaves its central atom there. It has a range where a product can fall back or carry that atom off, or where the whole molecule, if it ignored its neighbours, would fill most sites but leaves within a second, as the further step that uses that state up takes a second or no time. Where r²SCAN+rVV10 has a by-product leave within that second, its calculated exit is the further step, and gives no range. By our own criterion the inhibitor stays where a lone molecule takes the layer's form within 100 s at 100 Pa, and then can't return to the gas within a second. A form that loses an H to a metal, or an acidic one to a bare metallic nitride's N or a metal's adsorbed O (whose hop to the metal is assumed), stays instead unless it's over 0.2 eV uphill in free energy, with that H adsorbed or gone as H₂ at 0.1 Pa, and always where we lack the H's energy. The layer is then taken to be complete, unless heat removes one of its molecules, or takes one over the top of a scission on a metal (other than a β hydrogen's), within a second, which may only thin it, and the precursor then has no rate. Nor has it where a form that wouldn't last crosses such a top, or loses one of two fragments other than H, sooner than it returns to the gas. Otherwise, where no form stays the surface is taken to be clean, though a few molecules may still break there, and where only another form does, whose layer wasn't calculated, the precursor has no rate. A layer is full by our own cut-off on what a further molecule gains, and a missing molecule's site is as it was before the inhibitor came. Further bonds, cross-links and reactions of a molecule's leftover ligands are left out, and only a few sorts of loss were searched. A form that has given off a by-product is assumed not to return, though on a hydroxylated oxide it might, by taking a neighbouring OH's proton.", "the_inhibitor's_fate": {"TiN(100)": {"rev-vdW-DF2": ["reacts too slowly to stay", "reacts too slowly to stay", "reacts too slowly to stay"], "optB88-vdW": ["reacts too slowly to stay", "reacts too slowly to stay", "reacts too slowly to stay"]}, "Al₂O₃": {"r²SCAN+rVV10": ["thins or decomposes", "thins or decomposes", "thins or decomposes"], "rev-vdW-DF2": ["thins or decomposes", "reacts too slowly to stay", "reacts too slowly to stay"], "optB88-vdW": ["thins or decomposes", "thins or decomposes", "thins or decomposes"], "HSE06-D3(BJ)": ["thins or decomposes", "thins or decomposes", "thins or decomposes"], "ωB97M-V": ["thins or decomposes", "thins or decomposes", "thins or decomposes"]}}, "at_250_C": {"the inhibitor": "By r²SCAN+rVV10, on TiN(100) the inhibitor reacts too slowly to stay, and on Al₂O₃ it thins or decomposes. On TiN(100) the inhibitor would react in about 10^2.2 s, so a longer dose or a slightly lower barrier would leave some of it. On Al₂O₃ heat removes a better-held molecule of the layer in about 10^-6 s (C₆H₁₅OSi* + H* → C₆H₁₆OSi, +1.5 eV). What that leaves can differ from the calculated gap. By rev-vdW-DF2, on Al₂O₃ it reacts too slowly to stay."}}}